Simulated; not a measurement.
{"formula": "Pb3Y2Sn3S12", "space_group": "Pmc2_1", "property": "electric field gradients and quadrupole couplings", "method": {"name": "r²SCAN", "program": "dft", "known_error": "In our tests on 74 crystals, 83 quadrupole couplings of various elements lay typically 10% from the measured ones, and within 25% four times in five, though small ones can be far off."}, "notes": ["The gradients are for atoms at rest. Vzz is the tensor's principal value of largest size. A coupling is the size of eQVzz/h, for the isotope's tabulated quadrupole moment Q (Stone, IAEA, INDC(NDS)-0833, 2021). A site's number counts its element's sites in the structure's order.", "Spin–orbit coupling is left out, which can move the gradients at and beside Pb and Sn. In our tests it moved some heavy elements' by next to nothing, and Bi's in Bi₂Se₃ by over half.", "We haven't compared a gradient at Pb1, Pb2 and Pb3 with measurement, so the known error doesn't cover it."], "caution": "Some of these results are doubtful; see the notes after them.", "values": {"sites": {"Pb1": {"Vzz_1e21_V_per_m2": 9.07, "asymmetry": 0.62}, "Pb2": {"Vzz_1e21_V_per_m2": -1.15, "asymmetry": 0.22}, "Pb3": {"Vzz_1e21_V_per_m2": -3.82, "asymmetry": 0.02}, "Y1": {"Vzz_1e21_V_per_m2": -3.97, "asymmetry": 0.65}, "Y2": {"Vzz_1e21_V_per_m2": -3.7, "asymmetry": 0.69}, "Sn1": {"Vzz_1e21_V_per_m2": -5.37, "asymmetry": 0.84}, "Sn2": {"Vzz_1e21_V_per_m2": -6.18, "asymmetry": 0.75}, "Sn3": {"Vzz_1e21_V_per_m2": 6.42, "asymmetry": 0.18}, "S1": {"Vzz_1e21_V_per_m2": 7.77, "asymmetry": 0.83, "Vzz_axis": "along a", "isotope": "33S", "quadrupole_coupling_size_MHz": 13.0, "highest_NQR_line_MHz": 7.23}, "S2": {"Vzz_1e21_V_per_m2": 7.37, "asymmetry": 0.79, "Vzz_axis": "along a", "isotope": "33S", "quadrupole_coupling_size_MHz": 12.4, "highest_NQR_line_MHz": 6.79}, "S3": {"Vzz_1e21_V_per_m2": 5.37, "asymmetry": 0.49, "Vzz_axis": "along a", "isotope": "33S", "quadrupole_coupling_size_MHz": 9.0, "highest_NQR_line_MHz": 4.68}, "S4": {"Vzz_1e21_V_per_m2": -8.99, "asymmetry": 0.85, "Vzz_axis": "at 85° to its shortest bond (to Sn)", "isotope": "33S", "quadrupole_coupling_size_MHz": 15.1, "highest_NQR_line_MHz": 8.41}, "S5": {"Vzz_1e21_V_per_m2": -13.5, "asymmetry": 0.28, "Vzz_axis": "at 85° to its shortest bond (to Sn)", "isotope": "33S", "quadrupole_coupling_size_MHz": 22.6, "highest_NQR_line_MHz": 11.4}, "S6": {"Vzz_1e21_V_per_m2": 6.41, "asymmetry": 0.51, "Vzz_axis": "towards a neighbouring Sn", "isotope": "33S", "quadrupole_coupling_size_MHz": 10.7, "highest_NQR_line_MHz": 5.61}, "S7": {"Vzz_1e21_V_per_m2": 7.39, "asymmetry": 0.48, "Vzz_axis": "towards a neighbouring Sn", "isotope": "33S", "quadrupole_coupling_size_MHz": 12.4, "highest_NQR_line_MHz": 6.43}, "S8": {"Vzz_1e21_V_per_m2": 4.67, "asymmetry": 0.75, "Vzz_axis": "towards a neighbouring Sn", "isotope": "33S", "quadrupole_coupling_size_MHz": 7.84, "highest_NQR_line_MHz": 4.28}, "S9": {"Vzz_1e21_V_per_m2": 9.43, "asymmetry": 0.03, "Vzz_axis": "towards a neighbouring Sn", "isotope": "33S", "quadrupole_coupling_size_MHz": 15.8, "highest_NQR_line_MHz": 7.92}, "S10": {"Vzz_1e21_V_per_m2": 6.36, "asymmetry": 0.04, "Vzz_axis": "towards a neighbouring Sn", "isotope": "33S", "quadrupole_coupling_size_MHz": 10.7, "highest_NQR_line_MHz": 5.34}, "S11": {"Vzz_1e21_V_per_m2": 6.68, "asymmetry": 0.43, "Vzz_axis": "along b (towards a neighbouring Sn)", "isotope": "33S", "quadrupole_coupling_size_MHz": 11.2, "highest_NQR_line_MHz": 5.77}, "S12": {"Vzz_1e21_V_per_m2": 5.65, "asymmetry": 0.21, "Vzz_axis": "towards a neighbouring Sn", "isotope": "33S", "quadrupole_coupling_size_MHz": 9.48, "highest_NQR_line_MHz": 4.78}}}, "structure": {"cell": {"a": 3.919, "b": 20.379, "c": 11.619}, "sites": [["Pb", "2a", 0, 0.0845, 0], ["Pb", "2a", 0, 0.2619, 0.193], ["Pb", "2a", 0, 0.3774, 0.5597], ["Y", "2a", 0, 0.1066, 0.6182], ["Y", "2a", 0, 0.4119, 0.934], ["Sn", "2b", 0.5, 0.0901, 0.3113], ["Sn", "2b", 0.5, 0.2496, 0.7924], ["Sn", "2b", 0.5, 0.429, 0.2821], ["S", "2a", 0, 0.0191, 0.2279], ["S", "2a", 0, 0.1598, 0.3923], ["S", "2a", 0, 0.2436, 0.6412], ["S", "2a", 0, 0.2607, 0.9361], ["S", "2a", 0, 0.495, 0.2269], ["S", "2b", 0.5, 0.0324, 0.5041], ["S", "2b", 0.5, 0.1254, 0.7841], ["S", "2b", 0.5, 0.1586, 0.1303], ["S", "2b", 0.5, 0.3254, 0.3875], ["S", "2b", 0.5, 0.3628, 0.0951], ["S", "2b", 0.5, 0.3724, 0.771], ["S", "2b", 0.5, 0.4907, 0.4713]], "relaxed_in": "r²SCAN", "starting_structure": "a calculated one from the Materials Project"}, "ground_state": {"method": "r²SCAN", "program": "dft", "energy_above_hull_meV_per_atom": 7, "magnetic_order": "none"}, "notes_on_the_results": {"notes": ["By Löwdin's projections, S4's p orbital along the axis of Vzz holds 1.74 electrons, and the two across it 1.47 each on average; S5's p orbital along the axis of Vzz holds 1.77 electrons, and the two across it 1.43 each on average; S9's p orbital along the axis of Vzz holds 1.38 electrons, and the two across it 1.63 each on average. These counts move charge from anions to cations, so they compare only between sites with like neighbours, and to about 0.03 electron. In our tests such counts followed large changes of a gradient, but not always those of about 10%.", "Where the asymmetry is near 1, Vzz's sign and axis say little.", "The remaining notes are on the crystal's structure and ground state.", "Spin–orbit coupling narrows the gap in r²SCAN little, if at all. In our tests on such compounds of Pb, Bi or Po, that gap was typically 20 to 30% narrower than HSE06's, which may itself be too wide."]}, "run_times": {"this_property": ["r²SCAN single point with electric field gradients (40 atoms, 40 k-points): 37 s on 16 vCPUs (AMD EPYC).", "r²SCAN single point (40 atoms, 40 k-points): 78 s on 16 vCPUs (AMD EPYC).", "Together these used 31 vCPU-minutes."]}}